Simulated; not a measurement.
{"formula": "Dy2Ru2O7", "space_group": "Fd-3m", "property": "lattice thermal conductivity", "of": {"temperature_K": 300}, "method": {"name": "the phonons' Boltzmann equation with three-phonon, four-phonon and isotope scattering but none by spins, and wave-like tunnelling between branches, on forces from r²SCAN", "program": "Our DFT code, phono3py 4.13 and FourPhonon 1.3, with our own scripts for the force constants", "known_error": "In our test of r²SCAN near 300 K on 44 crystals that are bonded in three dimensions, it lay typically 13% above single crystals' measured values and 50% above polycrystals', and one in ten was off by a factor of 2. None of those was a metal or a magnet, or held hydrogen."}, "notes": ["The crystal is taken as perfectly ordered, and any mixing of its elements on one kind of site, as in a solid solution, would usually lower the conductivity, and greatly if their masses differ widely.", "The conductivity is a mean over directions, for the perfect lattice as it is at 0 K, whether or not that survives to this temperature.", "The force constants were fitted to the forces in 18 randomly displaced supercells, without the long-range forces of Born charges, for which the crystal's gap in r²SCAN is too narrow.", "The strongest bonds set the cubic forces' share, which says little of a loosely held atom.", "The carriers' medians are weighted by the heat that each mode carries, and that of the free path needn't be the product of the other two. These medians follow whichever modes still carry the heat, so more scattering can raise them.", "Branches are counted from the lowest at each wavevector.", "The phonons' mesh has 343 wavevectors, and a listed mode's share of the heat is that of all its equivalent wavevectors together. The modes nearest Γ also stand for the longer waves that the mesh misses, so their shares, and those of the lowest frequencies, depend on the mesh.", "Tunnelling between branches is in the conductivity, and is left out of the shares of the heat and of the medians.", "The 4f levels of Dy, which scatter phonons and hold heat in a real crystal, are left out.", "The heat capacity and the diffusivity too are the vibrations' alone.", "Wavevectors q are in the reciprocal axes of the conventional cell.", "Our tests of these vibrations against measurement had no crystal with a partly filled 4f shell in the core.", "The remaining notes are on the crystal's structure and ground state.", "Dy is calculated as trivalent, with its 4f electrons held in the core, so their moment and levels are left out. Its PAW file is pslibrary's, regenerated with an added f projector that was set by agreement with VASP.", "r²SCAN can choose the wrong magnetic order, or give one to a crystal that really has none."], "caution": "The crystal's structure or ground state is in some doubt; see the notes after the results.", "structure": {"origin_choice": 2, "cell": {"a": 10.139}, "sites": [["Dy", "16c", 0, 0, 0], ["Ru", "16d", 0.5, 0.5, 0.5], ["O", "8a", 0.125, 0.125, 0.125], ["O", "48f", 0.4134, 0.125, 0.125]], "relaxed_in": "r²SCAN", "starting_structure": "a calculated one from the Materials Project"}, "values": {"conductivity_W_per_m_K": 4.7, "isotopically_pure_conductivity_W_per_m_K": 4.7, "conductivity_in_100_nm_grains_W_per_m_K": 2.7, "frequency_below_which_heat_is_carried_in_100_nm_grains_cm-1": {"50%": 62, "90%": 249}, "percent_of_heat_by_the_lowest_three_branches_in_100_nm_grains": 56, "lattice_thermal_diffusivity_mm2_per_s": 1.7, "isochoric_heat_capacity_MJ_per_m3_K": 2.71, "heat_carriers": {"median_free_path_nm": 83, "median_speed_km_per_s": 3.2, "median_lifetime_ps": 23, "percent_of_heat_capacity_that_carries_half_the_heat": 0.24}, "frequency_below_which_heat_is_carried_cm-1": {"50%": 51, "90%": 184}, "percent_of_heat_by_frequency_cm-1": {"0 to 50": 44, "50 to 100": 39, "100 to 150": 3, "150 to 200": 6, "200 to 250": 3, "250 to 300": 1, "over 300": 4}, "percent_of_heat_by_branch": {"1": 27, "2": 25, "3": 23, "4": 1, "5": 1, "6": 4, "7 to 66": 20}, "modes_that_carry_the_most_heat": [{"branch": 3, "at": "q = (1/7, 1/7, 1/7)", "equivalent_wavevectors": 8, "frequency_cm-1": 52, "speed_km_per_s": 5.9, "lifetime_ps": 26, "percent_of_heat": 14.2}, {"branch": 2, "at": "q = (1/7, 1/7, 1/7)", "equivalent_wavevectors": 8, "frequency_cm-1": 27, "speed_km_per_s": 3.2, "lifetime_ps": 71, "percent_of_heat": 11.7}, {"branch": 1, "at": "q = (1/7, 1/7, 1/7)", "equivalent_wavevectors": 8, "frequency_cm-1": 27, "speed_km_per_s": 3.2, "lifetime_ps": 71, "percent_of_heat": 11.7}, {"branch": 3, "at": "q = (2/7, 0, 0)", "equivalent_wavevectors": 6, "frequency_cm-1": 59, "speed_km_per_s": 5.7, "lifetime_ps": 23, "percent_of_heat": 8.2}, {"branch": 1, "at": "q = (2/7, 2/7, 0)", "equivalent_wavevectors": 12, "frequency_cm-1": 43, "speed_km_per_s": 2.8, "lifetime_ps": 38, "percent_of_heat": 5.4}, {"branch": 1, "at": "q = (3/7, 1/7, 1/7)", "equivalent_wavevectors": 24, "frequency_cm-1": 50, "speed_km_per_s": 2.7, "lifetime_ps": 15, "percent_of_heat": 3.8}, {"branch": 2, "at": "q = (3/7, 1/7, 1/7)", "equivalent_wavevectors": 24, "frequency_cm-1": 50, "speed_km_per_s": 2.7, "lifetime_ps": 14, "percent_of_heat": 3.2}, {"branch": 2, "at": "q = (2/7, 2/7, 0)", "equivalent_wavevectors": 12, "frequency_cm-1": 44, "speed_km_per_s": 3.0, "lifetime_ps": 18, "percent_of_heat": 2.9}], "heat_capacity_weighted_anharmonic_linewidth_percent_of_frequency": 2.9, "cubic_forces_at_classical_thermal_displacements_percent_of_harmonic": 14, "four_phonon_percent_of_heat_carrying_phonons_scattering": 10, "tunnelling_percent_of_conductivity": 9}, "ground_state": {"method": "r²SCAN", "program": "our DFT code", "energy_above_hull_meV_per_atom": 0, "magnetic_order_without_4f_moments": "antiferromagnetic", "kind_of_order_is_decided_in_this_method": false}, "notes_on_the_results": {"notes": ["The forces are those of the antiferromagnetic state that was calculated, at 0 K. Its spins then have less symmetry than the crystal, so the fit averages the force constants over their domains, and misses the harmonic forces by 4.6%. Heat that the spins carry is left out, and so is their scattering of phonons. That scattering would lower the lattice's part, above all where the spins are disordered. In our test at 300 K, MnF₂, MnO and MnTe, and NiO and Fe₂O₃ with a U, came out at 0.7 to 1.4 times their measured conductivities, but Cr₂O₃ at 3.4 times.", "The conductivity would be 10% higher without four-phonon scattering, and unchanged in the relaxation-time approximation.", "Our own correction for the longest sound waves, which phono3py's mesh samples poorly, gives 21% of the conductivity.", "The grains' walls are taken to scatter every phonon. The conductivity in grains includes 0.43 W/(m K) of tunnelling, which was calculated again with the walls' scattering added to the modes' widths.", "Tunnelling isn't calculated again for the mean values without four-phonon scattering and with one isotope of each element, but is held at 0.43 W/(m K).", "By the fitted force constants, the lowest optical mode at Γ is 62 cm⁻¹, with 99% of its kinetic energy on Dy; and the lowest mode of the waves that double the cell, at L, is 64 cm⁻¹, moving the atoms mostly across the wavevector, with 100% of its kinetic energy on Dy. A mode can be low because its atoms are heavy, so these shares needn't show which atom is held most loosely.", "A separate calculation of its harmonic spectrum, by frozen waves, found no imaginary mode at its own wavevectors.", "The remaining notes are on the crystal's structure and ground state.", "The magnetic order is undecided, since the states that were compared may fill their orbitals differently.", "In its magnetic order, a distortion shifts atoms by up to 0.02 Å, which is averaged out in the structure that is given.", "Without a U, the gap in r²SCAN of a compound with moments on an open d shell can be several times too narrow.", "The ground state leaves out spin–orbit coupling, which is strong on Ru, and can change or remove the moments, and with them the order and any gap."]}, "run_times": {"this_property": ["Drawing of randomly displaced supercells: 2 s on 4 vCPUs (AMD EPYC).", "Our DFT code, r²SCAN single point, 22 runs (spin-polarised): from 4.0 min (132 atoms, 16 k-points) to 19 min (220 atoms, 20 k-points) on 16 vCPUs (AMD EPYC), summing to 3.6 h.", "phono3py and FourPhonon, phonon Boltzmann transport with three-phonon scattering and randomly sampled four-phonon processes, after a fit of force constants to given forces (22 atoms, 343 three-phonon q-points): 1.9 min on 16 vCPUs (AMD EPYC).", "Together these used 58 vCPU-hours."]}}